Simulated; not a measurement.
{"material": "amorphous HfTiO₄", "nominal_atomic_percent": {"Hf": 16.67, "O": 66.67, "Ti": 16.67}, "how_its_cells_were_made": "The learned potential PET-MAD-S 1.6 cooled 6 melts of about 102 atoms (starting temperature 3600 to 4200 K) at 78 to 270 K/ps, with its pressure corrected to DFT's, to 45% of their starting temperature, and then to 300 K in a few ps. VASP, in r²SCAN+rVV10 without spin, then relaxed each glass's atoms and volume at 0 K. Springs kept the hot anions from pairing. So fast a quench leaves more disorder than a real glass has, and the composition may really crystallise or unmix.", "cell": "Number 6 of 6. One cell's values scatter about the glass's.", "atoms_in_the_cell": {"Hf": 17, "O": 68, "Ti": 17}, "structure": {"method": "A learned potential's quench, last relaxed in r²SCAN+rVV10 by our DFT code.", "cubic_cell_side_angstrom": 10.553, "positions_angstrom": {"Hf": [[1.3, 8.08, 6.98], [6.25, 5.16, 4.03], [5.57, 2.29, 5.89], [1.0, 6.33, 4.3], [7.93, 3.49, 0.89], [0.25, 4.91, 0.62], [3.06, 6.18, 1.83], [10.03, 2.73, 3.28], [2.49, 10.3, 9.91], [7.39, 4.65, 7.04], [4.05, 9.35, 2.34], [0.64, 4.35, 6.86], [9.84, 0.75, 0.77], [2.76, 3.46, 4.44], [5.91, 1.94, 9.29], [9.75, 2.5, 8.73], [0.53, 8.03, 0.52]], "O": [[9.49, 6.69, 0.94], [5.52, 5.68, 7.32], [6.72, 3.58, 2.76], [3.27, 7.75, 3.36], [6.01, 0.08, 2.16], [9.63, 8.08, 9.39], [5.37, 8.23, 1.4], [7.01, 3.67, 5.35], [9.25, 3.94, 7.33], [6.4, 1.2, 4.41], [7.22, 6.33, 2.59], [3.96, 2.18, 2.93], [9.49, 4.31, 2.15], [4.07, 8.97, 9.26], [7.72, 8.94, 2.57], [8.59, 0.94, 7.44], [2.62, 6.97, 5.66], [0.38, 6.29, 6.6], [4.26, 6.26, 0.03], [2.67, 8.18, 0.91], [4.16, 2.91, 9.45], [7.83, 6.5, 7.97], [2.3, 10.27, 3.15], [2.7, 5.24, 3.65], [1.42, 6.38, 10.2], [1.04, 3.76, 8.89], [9.2, 2.33, 4.98], [9.57, 6.56, 3.99], [2.31, 4.32, 0.81], [9.11, 10.3, 4.44], [0.88, 0.53, 5.16], [10.19, 0.59, 9.27], [1.85, 1.7, 0.28], [5.0, 9.47, 4.18], [2.66, 4.28, 6.46], [0.75, 8.36, 4.86], [1.62, 8.62, 8.99], [6.06, 2.37, 0.75], [4.67, 4.02, 5.0], [4.92, 5.57, 2.39], [1.02, 6.33, 2.19], [6.95, 5.16, 0.1], [8.44, 10.02, 0.15], [2.99, 6.54, 7.95], [10.26, 9.45, 7.13], [2.53, 0.9, 8.32], [7.16, 7.69, 0.01], [6.04, 10.51, 9.9], [0.26, 0.91, 2.55], [0.63, 4.22, 4.81], [7.87, 2.51, 9.6], [7.44, 6.07, 5.52], [3.46, 1.79, 5.69], [7.31, 9.04, 7.96], [10.06, 2.77, 0.26], [5.41, 0.74, 7.48], [10.28, 8.72, 2.37], [5.08, 8.4, 6.85], [6.21, 3.11, 7.64], [1.54, 2.81, 2.96], [9.31, 4.93, 9.8], [2.71, 9.5, 6.32], [0.88, 10.0, 0.54], [0.5, 2.05, 6.99], [5.05, 6.69, 5.08], [8.52, 1.8, 2.05], [7.24, 8.72, 5.29], [3.62, 0.26, 1.0]], "Ti": [[7.11, 9.96, 4.0], [3.94, 5.69, 6.47], [8.82, 7.31, 2.62], [2.29, 1.24, 2.14], [8.45, 6.63, 9.7], [2.5, 3.17, 9.95], [9.69, 0.94, 5.95], [5.55, 9.64, 8.21], [5.78, 1.97, 2.52], [9.09, 9.78, 8.45], [3.1, 7.31, 9.55], [2.21, 0.76, 6.53], [0.32, 9.79, 3.8], [6.82, 9.45, 0.81], [5.96, 6.39, 1.02], [3.98, 8.26, 5.1], [6.74, 7.49, 6.55]]}}, "density": {"method": "The volume that VASP's r²SCAN+rVV10 gave after the learned potential's quench.", "known_error": "It was 4% from the measured density (root mean square) in 45 oxide glasses and dense films.", "g_per_cm3": 6.97}, "thermal_conductivity": {"method": "Calculated by the harmonic theory of Allen and Feldman, in r²SCAN+rVV10 without spin, by our plane-wave PAW DFT code. That relaxed the cell's atoms again at its volume, to 0.003 eV/Å, and found its force constants by perturbation theory, at 500 eV and Γ. They were interpolated to 4×4×4 wavevectors, with the long-ranged forces of the Born charges. A mode's diffusivity sums its couplings to the others by the heat flux, and we gave that sum's delta function a Gaussian's standard deviation of 1.2 meV, which is four spacings of the lower half of the modes. The modes have Bose–Einstein statistics, and the structure is frozen at every temperature. Anharmonicity, the long free paths of sound waves, any electrons' heat and a film's interfaces are left out.", "known_error": "It usually reads low, and it failed its check on films. For about 55 bulk oxide glasses at room temperature, it gave a median 0.8 of the measured value, and 0.65 to 1.1 for eight in ten. About a quarter of those were measured as diffusivities, which we multiplied by our own heat capacities. For 19 oxide and nitride films the median was 0.8 too, but that range was 0.5 to 1.6, and it predicted the changes between one laboratory's films no better than assuming none. In–Zn and In–Ga–Zn oxides read 0.45 to 0.75, and no oxide of Hf or Zr could be checked. Other temperatures are nearly unchecked, and the cold values can be much lower still, as Si₃N₄'s was at 100 K.", "at_300_k_w_per_m_k": 0.931, "along_x_y_and_z_at_300_k_w_per_m_k": [0.909, 0.917, 0.968], "by_temperature_w_per_m_k": {"100 K": 0.402, "150 K": 0.594, "200 K": 0.742, "250 K": 0.852, "300 K": 0.931, "400 K": 1.03, "500 K": 1.09, "600 K": 1.12}}, "dielectric_response": {"method": "Perturbation theory in r²SCAN+rVV10 by our DFT code, on a shifted 2×2×2 mesh, with the ions' part from the harmonic modes at Γ. One soft mode can dominate that part in a cell.", "known_error": "These weren't themselves checked against measurements. In 356 oxide cells both constants were a median 2% above those of a method in VASP, whose static constant erred by about 25% against measured oxides. That one was 1.6 to 1.8 times too high for five of nine films with much La or Zr, and only 0.4 to 0.6 of the four highest measured constants, those of Nb₂O₅, SrTa₂O₆, LaLuO₃ and a bismuth borate.", "electronic_dielectric_constant": 5.09, "static_dielectric_constant": 31.7, "mean_born_charges_e": {"Hf": 5.27, "O": -2.59, "Ti": 5.08}}, "notes_on_the_results": {"remarks": ["1 of the 6 melts showed Bragg peaks at first, and ended amorphous only when cooled again, faster."]}, "run_times": ["r²SCAN+rVV10 relaxation, perturbation theory with a field and Allen–Feldman sums in our DFT code (102 atoms): 733 s on 16 vCPUs (AMD EPYC)."]}